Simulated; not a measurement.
{"formula": "C12H10O2", "space_group": "P-1", "property": "orbital make-up of the electronic states", "method": {"name": "r²SCAN+rVV10, with Löwdin's projections of the states", "program": "our DFT code", "known_error": "In our tests on 61 crystals, our DFT code and VASP agreed within 0.05 eV on a centre and 1 point on a share nine times in ten, but another choice of orbitals often changes a share by 10 to 60% of itself, and typically moves a centre by 0.1 eV, or by 0.3 for an early metal's d and 0.7 for a metal's p."}, "notes": ["Our DFT code projects the states on free atoms' orbitals, made orthogonal by Löwdin's method, and our own script averages over energy, so counts and shares are approximate.", "A shell's centre is the mean energy of the middle 80% of its filled states, over all its element's atoms, and its marks are the means around their 10% and 90% points. Its count includes its share of the bonds, so a formally empty shell has one too.", "What a shell has below the lowest energy that is counted, as in the 2s bands of N, O and F, is left out, so its count can be short.", "Energies are from the valence-band top, and states are counted down to −12 eV. A shell may have gaps between its marks, so its centre is a mean and needn't be a level. Weight in a distant band can pull a mark far out, and the centre too.", "The shares of the highest filled and the lowest empty state are means over any states that are degenerate with them. Those within 0.3 eV can differ, since a flatter band nearby can outweigh that state.", "The rest of the states lies in shells that aren't named, such as most elements' outer s, or in no orbital, as between the atoms.", "The remaining notes are on the crystal's structure and ground state.", "In a crystal of molecules, the gap in r²SCAN+rVV10 was typically 35 to 45% narrower than by G₀W₀ in our tests."], "values": {"filled_shells": {"C 2p": {"electrons_per_atom": 2.7, "centre_eV": -4.92, "lower_mark_eV": -8.9, "upper_mark_eV": -1.2}, "H 1s": {"electrons_per_atom": 0.7, "centre_eV": -5.43, "lower_mark_eV": -9.4, "upper_mark_eV": -2.7}, "O 2p": {"electrons_per_atom": 4.4, "centre_eV": -4.26, "lower_mark_eV": -8.3, "upper_mark_eV": -0.4}}, "shares_within_0.3_eV_of_the_valence_band_top_percent": {"C 2p": 64, "O 2p": 26, "H 1s": 8, "the rest": 1}, "shares_within_0.3_eV_of_the_conduction_band_bottom_percent": {"C 2p": 75, "O 2p": 15, "H 1s": 6, "the rest": 4}, "shares_of_the_highest_filled_state_percent": {"C 2p": 66, "O 2p": 25, "H 1s": 8, "the rest": 1}, "shares_of_the_lowest_empty_state_percent": {"C 2p": 75, "O 2p": 15, "H 1s": 6, "the rest": 4}}, "structure": {"cell": {"a": 6.522, "b": 7.251, "c": 9.47, "alpha": 95.62, "beta": 104, "gamma": 106.39}, "sites": [["C", "2i", 0.0239, 0.1024, 0.2353], ["C", "2i", 0.019, 0.1838, 0.3739], ["C", "2i", 0.0308, 0.6811, 0.3588], ["C", "2i", 0.0481, 0.6117, 0.2105], ["C", "2i", 0.1681, 0.0208, 0.8684], ["C", "2i", 0.176, 0.3769, 0.6238], ["C", "2i", 0.1873, 0.8635, 0.5969], ["C", "2i", 0.1928, 0.5124, 0.8708], ["C", "2i", 0.2284, 0.3179, 0.4854], ["C", "2i", 0.3267, 0.4961, 0.7615], ["C", "2i", 0.3712, 0.0647, 0.8353], ["C", "2i", 0.3814, 0.9847, 0.6992], ["H", "2i", 0.1085, 0.7369, 0.1586], ["H", "2i", 0.1677, 0.5307, 0.2181], ["H", "2i", 0.1832, 0.1409, 0.2106], ["H", "2i", 0.1615, 0.0854, 0.9747], ["H", "2i", 0.2072, 0.666, 0.8997], ["H", "2i", 0.2635, 0.4641, 0.972], ["H", "2i", 0.3015, 0.4446, 0.4389], ["H", "2i", 0.3561, 0.2447, 0.5078], ["H", "2i", 0.4641, 0.9837, 0.3311], ["H", "2i", 0.5205, 0.1619, 0.9153], ["O", "2i", 0.215, 0.7945, 0.4622], ["O", "2i", 0.4712, 0.4269, 0.212]], "relaxed_in": "r²SCAN+rVV10", "starting_structure": "a measured one from the Crystallography Open Database"}, "ground_state": {"method": "r²SCAN+rVV10", "program": "our DFT code", "energy_above_hull_meV_per_atom": 189, "magnetic_order": "none"}, "notes_on_the_results": {"notes": ["The remaining notes are on the crystal's structure and ground state.", "Its volume ends 7% smaller than in the measured structure from which it began. The calculation leaves out thermal and zero-point expansion."]}, "run_times": {"this_property": ["Our DFT code, r²SCAN+rVV10 single point with density of states (48 atoms, 48 k-points, 432-point k-mesh for the density of states): 91 s on 16 vCPUs (AMD EPYC)."]}}